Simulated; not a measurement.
{"formula": "Cd(OH)Br", "space_group": "P6_3mc", "property": "relaxed structure and formation energy", "method": {"name": "r²SCAN+rVV10", "program": "dft", "known_error": "On layered crystals in our tests, it missed measured formation enthalpies by 0.08 eV per atom and volumes by 1.9% on average. Its competing phases and elements may have used any of our builds. Put on one zero, their energies agreed within 0.13 meV per atom in nine of ten, but about one magnetic run in fifty ended in another state."}, "notes": ["A learned potential took the relaxation's first steps, and DFT finished it. No distortion of lower symmetry was looked for, except any that an order of spins or orbitals brings, so the crystal may be unstable against one.", "The hull is built from a list of measured and predicted phases of these elements, in the same method. Most of those were relaxed by a learned potential and then loosely by DFT, which in a few left the potential's cell as it was.", "The formation energy leaves out zero-point energy, which matters with so much hydrogen.", "The formation energy is relative to hcp Cd, O₂ molecules, H₂ molecules and solid Br₂.", "The gap of an oxide of Zn, Cd, In or tetravalent Sn in r²SCAN+rVV10 is often half the real one."], "structure": {"cell": {"a": 3.753, "c": 10.493}, "sites": [["Cd", "2b", "1/3", "2/3", 0], ["O", "2a", 0, 0, 0.0702], ["H", "2a", 0, 0, 0.1627], ["Br", "2b", "1/3", "2/3", 0.324]], "relaxed_in": "r²SCAN+rVV10", "before_relaxation": {"source": "a calculated one, made by putting other elements into a structure from the Materials Project or the Crystallography Open Database and relaxing it with the learned potential PET-OMat", "space_group": "P6_3mc", "cell": {"a": 3.806, "c": 11.037}, "sites": [["Cd", "2b", "1/3", "2/3", 0], ["O", "2a", 0, 0, 0.0731], ["H", "2a", 0, 0, 0.1619], ["Br", "2b", "1/3", "2/3", 0.3335]]}}, "values": {"formation_energy_eV_per_atom": -1.157, "energy_above_hull_meV_per_atom": 17, "cohesive_energy_eV_per_atom": 3.16, "band_gap_eV": 2.15, "gap_is_direct": true, "least_direct_gap_eV": 2.15, "density_g_per_cm3": 5.43, "volume_Å3_per_atom": 16.0, "magnetic_order": "none", "dimensions_of_bonding": 2, "is_polar": true, "nearest_neighbours_Å": {"O–H": 0.97, "Cd–O": 2.29, "H–Br": 2.75}, "neighbours": {"Cd": "3 O at 2.29 Å and 3 Br at 2.85 Å [CdO₃Br₃ octahedron, angles 81 to 110°; 1 more Br at 3.40 Å]", "O": "1 H at 0.97 Å and 3 Cd at 2.29 Å", "H": "1 O at 0.97 Å, facing 3 Br at 2.75 Å (O–H···Br 128°)", "Br": "3 H at 2.75 Å (bonded to other atoms) and 3 Cd at 2.85 Å"}, "shortest_distances_of_other_pairs_Å": {"Cd–Cd": 3.75}, "lowest_mixture_of_other_formulas": [{"formula": "Cd2(OH)3Br", "space_group": "Pnma", "share_of_atoms": 0.75, "formation_energy_eV_per_atom": -1.186, "structure_is_by_analogy": true}, {"formula": "CdBr2", "space_group": "P6_3mc", "share_of_atoms": 0.25, "formation_energy_eV_per_atom": -1.048, "structure_is_from": "the Materials Project"}], "energy_above_that_mixture_meV_per_atom": -5}, "notes_on_the_results": {"notes": ["Through its 3 O and 3 Br, Cd shares edges with 6 Cd.", "The strongest bonds, judged by their lengths, form layers, and the shortest contact between those is H–Br at 2.75 Å. Between atoms other than H it is Cd–Br at 3.40 Å.", "The crystal lies 17 meV per atom above another structure of this formula, one from our own calculations in space group P2_1/c. That structure has a formation energy of −1.173 eV per atom and 17.7 Å³ per atom, and is listed with 16 atoms in its primitive cell. On its own mesh of k-points, that structure's gap is 3.0 eV in r²SCAN+rVV10.", "No moments survive from a start with parallel spins.", "The band gap is direct, at Γ."]}, "run_times": {"relaxation_and_ground_state": ["r²SCAN+rVV10 single point (8 atoms, 108 k-points, spin-polarised): 10 s on 4 vCPUs (AMD EPYC).", "r²SCAN+rVV10 relaxation (8 atoms, 108 k-points, 8 steps): 8 s on 4 vCPUs (AMD EPYC 9R45).", "r²SCAN+rVV10 relaxation (8 atoms, 400 k-points, 4 steps): 13 s on 16 vCPUs (Intel Xeon).", "r²SCAN+rVV10 single point with band energies, 2 runs (8 atoms, 108 k-points): 6 s (bands at 3 k-points) and 7 s (bands at 63 k-points) on 4 vCPUs (Intel Xeon).", "Together these used 5.5 vCPU-minutes."]}}